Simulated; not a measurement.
{"subject": "A step of wet etching: the Sc–O bond of Sc(OH)F(H₂O)–OSc(OH)₂(H₂O), attacked in water by F⁻, with 3 further water molecules", "context": "The cluster is a free molecule that stands for one site of Sc₂O₃, with no lattice to hold it. A metal starts with at most four neighbours here, fewer than it has in many solids, and so may react far more easily than its film. Its levels include its uptake of water, which is taken to be fast, so they aren't like for like with a nonmetal's. It can take up only the case's own few waters, which it shares with any second metal, so it may still have too few. The etchant is met in ammonium fluoride and buffered HF. Clusters and etchants are crossed systematically, so this needn't be a workable etch, and one step's rate isn't a film's etch rate.", "cluster_smiles": "[OH][Sc]([OH])(<-[OH2])[O:2][Sc:1]([OH])(<-[OH2])[F]", "etchant_smiles": "[F-:3]", "numbered_atoms": "1 is the centre, 2 leaves it, and 3 or an atom like it attacks. Protons on N, O, S and halogens are free to move, so the names are of the starting forms.", "total_charge": -1, "method": {"search": "A learned potential (OrbMol-v2), with a correction for the solvent that we fitted to DFT, searched at random for the complexes, intermediates and saddles, with protons passing directly or by way of the other molecules. It kept only paths on which the named etchant breaks the named bond, though a water may bind the centre too, and which leave the cluster's other bonds whole. So an attack by another of the molecules, on another bond or on a capping group may be faster. It also left out structures with a further bridge to a metal, which can be much lower. Most of that search ran on a quicker network that we taught to copy the potential, which then refined the lowest. A second search tried more of the waters on each metal, and other ways of sharing them and their protons, at the minima and saddles of the likelier paths, and a third did so again at those that then seemed to decide the barrier. DFT converged those that seemed clearly lower, and ωB97M-V chose among them. B3LYP-D4 binds each of a metal's ligands about 10 kJ/mol more weakly than ωB97M-V. That, and its liking for H₃O⁺, were then allowed for in choosing those forms, the paths and the side wells. All structures are closed shells, so no path by way of radicals, or of the solid's own electrons and holes, was searched.", "structures_and_vibrations": "B3LYP-D4 in PySCF, in a C-PCM continuum of water with SMD's radii (but at least 2 Å for metals), then converged the lowest candidates, followed each saddle downhill to both its ends by relaxations in short steps, and gave the vibrations, by differences of its forces. Its basis is def2-SVP on H to F, and def2-TZVP on heavier atoms without the main groups' f functions, with diffuse functions on N, chalcogens and halogens. Every structure, vibration and energy here is from DFT or beyond. ", "energies": "Final energies are single points by PySCF, in the def2-TZVPD basis with density fitting, in SMD's continuum of water at 25 °C, with SMD18's radii for Br and I and at least 2 Å for each metal. Elements past Kr have def2's scalar-relativistic core potentials, and there is no other relativity, no spin–orbit coupling and no counterpoise correction. The second continuum is C-PCM, with 1.2 times the van der Waals radii (1.32 Å for H, and at least 2.4 Å for metals) and no surface tensions. The values in a vacuum are on the same structures. There most ions with two or more negative charges don't bind their last electrons, which only the basis holds in. CCSD(T) is a composite estimate of its basis limit in a vacuum, with ωB97M-V's solvation energy added: Hartree–Fock in quadruple zeta, MP2's correlation extrapolated from triple and quadruple zeta (both by PySCF), and Psi4's DLPNO-CCSD(T) less its local MP2 in triple zeta, with its normal cut-offs, but for a tight one on pairs and looser ones on triples. The bases are jun-cc-pV(n+d)Z for H, B to F and Al to Cl, cc-pwCVnZ for the d block, and aug-cc-pwCVnZ less its highest diffuse shell for the heavier p block, with core potentials from Cu on. The d block's outer cores and the heavier p block's d shells are correlated, and other cores are frozen. On 14 small reactions of ours, the local approximation was 0.014 eV (0.6% of their mean size) from canonical CCSD(T) on average, and at most 0.04 eV (3%), and bound every complex a little too weakly.", "charges_and_bond_orders": "Charges, Wiberg's bond orders (both in intrinsic atomic orbitals) and frontier levels are ωB97M-V's in SMD. Atoms are numbered by their lines in that point's own structure, and angles are in degrees.", "free_energies": "A free energy adds to each method's energy the zero-point and thermal terms of a rigid rotor and harmonic oscillator, with Grimme's free-rotor entropy for soft modes, at 1 mol/L. Each state is the lowest arrangement that was found for it, with no symmetry number or entropy of conformers, so values are for one bond. Changes of conformer and of hydrogen bonds, the moves of protons away from an intermediate's centre or within the reactants' and products' complexes, and a metal's uptake of water are all taken to be fast.", "barriers_and_rates": "The barrier is the largest rise in free energy along the path, from the separate reactants, their complex, or any intermediate that is reached before that rise's top. B3LYP-D4, with estimated thermal terms, judges which minima off the path are so reached. But where such a minimum seemed deep enough to raise the barrier, and its way in lay within about 30 kJ/mol of that top, ωB97M-V at 25 °C settles it for all methods. Every method's barrier is along the path that is lowest by ωB97M-V, which needn't be its own lowest. Rates are Eyring's, with no tunnelling or recrossing. The continuum is that of pure water at 25 °C at every temperature, which is a rough stand-in for a hot or concentrated bath, and its own entropy is counted in the energy. Bringing molecules together costs a gas's entropy here, so a barrier from the separate reactants probably grows too fast with temperature, by roughly 15 kJ/mol in 100 K, and these rates give no reliable activation energy."}, "known_errors": "These calculations missed their check against measurements, in every method. On 31 measured rates of molecules in water, ωB97M-V's barriers are 13 kJ/mol (17%) off on average, which is over a hundredfold in rate. It orders 49 of 53 clearly different pairs of molecules' rates rightly, but its differences are about as far off as the measured ones are large. Against 19 etch rates of Si, Ge and their compounds, each taken as one site's barrier, it's 27 kJ/mol (30%) off, and orders only 16 of 21 clear pairs rightly, so it doesn't predict selectivities. Its 22 activation energies are 30 kJ/mol (51%) too low on average. No molecule tested an oxidation, fluoride's attack on Si, or any bond of Si or Ge but Si–O, and nothing tested HfO₂, ZrO₂, a low-k film or any III–V compound but AlN. For metals, ωB97M-V's barriers are 15 kJ/mol (29%) too low on average for eight exchanges on dissolved Al and Ga. Against nine etch rates of metals' oxides they are 44 (54%) too low, and order only 8 of 14 clear pairs rightly. In our own tests, three new searches in place of the one, with an earlier and less thorough way of following them up, moved 102 barriers by 4 kJ/mol (6%) on average, 13 of them by over 10, and by at most 26. Converging and vibrating the structures again in a triple-zeta basis on every atom moved 21 smaller cases' barriers by 1.2 kJ/mol (1.4%) on average, and by at most 4. The forces leave out the grid's response. Adding it, on a finer grid, moved 34 structures' free energies by 0.3 kJ/mol on average (0.4% of a typical barrier), and by at most 3.", "separate_reactants": {"about": "The zero of every level is the cluster alone at 1 mol/L, and the etchant together with its waters at 1 mol/L, each in the continuum. The cluster's form has OH(Sc) and OH(Sc)(Sc) in place of the named form's O(Sc)(Sc) and OH₂(Sc), since none was found that is clearly lower by ωB97M-V. Its metal has taken up no more water there, so the other levels include any that it then binds.", "cluster": {"centre": "Sc6", "centre's_charge": 1.51, "centre's_neighbours": [{"atoms": "Sc6–O5", "group": "OH(Sc), which leaves", "length_ang": 2.064, "bond_order": 0.48, "charge": -0.85, "hydrogen_bonds_accepted": 0}, {"atoms": "Sc6–O7", "group": "OH", "length_ang": 1.941, "bond_order": 0.8, "charge": -0.92, "hydrogen_bonds_accepted": 0, "angle_from_the_leaving_atom": 111}, {"atoms": "Sc6–O8", "group": "OH", "length_ang": 2.0, "bond_order": 0.62, "charge": -0.88, "hydrogen_bonds_accepted": 1, "angle_from_the_leaving_atom": 102}, {"atoms": "Sc6–F9", "group": "F", "length_ang": 1.921, "bond_order": 0.65, "charge": -0.63, "hydrogen_bonds_accepted": 0, "angle_from_the_leaving_atom": 110}], "highest_filled_eV": -10.914, "lowest_empty_eV": 0.464, "imaginary_modes_counted_as_real_per_cm": ["29i"]}, "etchant_with_its_waters": {"molecules": "F⁻ + 3 H₂O", "highest_filled_eV": -11.043, "imaginary_modes_counted_as_real_per_cm": ["44i"]}}, "mechanism": "binding first: the metal takes a new group, beside its waters or in place of one, and the bond breaks afterwards", "lowest_path_found": [{"point": "the reactants' complex", "molecules": "Sc₂H₁₃O₉F + F⁻", "free_energy_at_25_C_kJ_per_mol": {"ωB97M-V": -61.1, "PBE0-D3(BJ)": -42.8, "r²SCAN-D4": -63.9, "LC-ωPBE-D3(BJ)": -46.9, "ωB97M-V in C-PCM": -95.2}, "energy_without_thermal_terms_by_ωB97M-V_kJ_per_mol": -162.9, "centre": "Sc6", "centre's_charge": 1.38, "centre's_neighbours": [{"atoms": "Sc6–O5", "group": "OH(Sc), which leaves", "length_ang": 2.149, "bond_order": 0.39, "charge": -0.88, "hydrogen_bonds_accepted": 0}, {"atoms": "Sc6–O7", "group": "OH", "length_ang": 1.985, "bond_order": 0.75, "charge": -0.93, "hydrogen_bonds_accepted": 0, "angle_from_the_leaving_atom": 93}, {"atoms": "Sc6–O8", "group": "OH₂", "length_ang": 2.304, "bond_order": 0.27, "charge": -0.77, "hydrogen_bonds_accepted": 0, "angle_from_the_leaving_atom": 86}, {"atoms": "Sc6–F9", "group": "F", "length_ang": 1.957, "bond_order": 0.61, "charge": -0.64, "hydrogen_bonds_accepted": 0, "angle_from_the_leaving_atom": 171}, {"atoms": "Sc6–O12", "group": "OH₂", "length_ang": 2.215, "bond_order": 0.33, "charge": -0.74, "hydrogen_bonds_accepted": 0, "angle_from_the_leaving_atom": 88}, {"atoms": "Sc6–O13", "group": "OH₂", "length_ang": 2.187, "bond_order": 0.35, "charge": -0.74, "hydrogen_bonds_accepted": 0, "angle_from_the_leaving_atom": 83}]}, {"point": "saddle 1", "what": "Between the two ends of its descents, Sc6–F10 forms.", "unstable_mode_per_cm": "108i", "that_mode_mostly_changes": ["Sc6–F10"], "free_energy_at_25_C_kJ_per_mol": {"ωB97M-V": -36.4, "PBE0-D3(BJ)": -9.9, "r²SCAN-D4": -36.4, "LC-ωPBE-D3(BJ)": -17.3, "ωB97M-V in C-PCM": -70.8}, "energy_without_thermal_terms_by_ωB97M-V_kJ_per_mol": -143.3, "centre": "Sc6", "centre's_charge": 1.38, "centre's_neighbours": [{"atoms": "Sc6–O5", "group": "OH(Sc), which leaves", "length_ang": 2.1, "bond_order": 0.44, "charge": -0.88, "hydrogen_bonds_accepted": 0}, {"atoms": "Sc6–O7", "group": "OH", "length_ang": 1.969, "bond_order": 0.78, "charge": -0.92, "hydrogen_bonds_accepted": 0, "angle_from_the_leaving_atom": 103}, {"atoms": "Sc6–O8", "group": "OH₂", "length_ang": 2.291, "bond_order": 0.26, "charge": -0.75, "hydrogen_bonds_accepted": 0, "angle_from_the_leaving_atom": 84}, {"atoms": "Sc6–F9", "group": "F", "length_ang": 1.965, "bond_order": 0.59, "charge": -0.65, "hydrogen_bonds_accepted": 0, "angle_from_the_leaving_atom": 157}, {"atoms": "Sc6–F10", "group": "F", "length_ang": 2.732, "bond_order": 0.12, "charge": -0.68, "hydrogen_bonds_accepted": 3, "angle_from_the_leaving_atom": 76}, {"atoms": "Sc6–O13", "group": "OH", "length_ang": 2.072, "bond_order": 0.52, "charge": -0.88, "hydrogen_bonds_accepted": 2, "angle_from_the_leaving_atom": 85}]}, {"point": "intermediate 1", "what": "an intermediate with the bond whole, and a new group other than water on the metal", "molecules": "Sc₂H₁₁O₈F₂⁻ + H₂O", "free_energy_at_25_C_kJ_per_mol": {"ωB97M-V": -89.8, "PBE0-D3(BJ)": -70.3, "r²SCAN-D4": -90.5, "LC-ωPBE-D3(BJ)": -75.0, "ωB97M-V in C-PCM": -131.1}, "energy_without_thermal_terms_by_ωB97M-V_kJ_per_mol": -186.4, "centre": "Sc6", "centre's_charge": 1.39, "centre's_neighbours": [{"atoms": "Sc6–O5", "group": "OH(Sc), which leaves", "length_ang": 2.151, "bond_order": 0.39, "charge": -0.87, "hydrogen_bonds_accepted": 0}, {"atoms": "Sc6–O7", "group": "OH₂", "length_ang": 2.266, "bond_order": 0.29, "charge": -0.74, "hydrogen_bonds_accepted": 0, "angle_from_the_leaving_atom": 81}, {"atoms": "Sc6–O8", "group": "OH", "length_ang": 2.053, "bond_order": 0.56, "charge": -0.9, "hydrogen_bonds_accepted": 1, "angle_from_the_leaving_atom": 91}, {"atoms": "Sc6–F9", "group": "F", "length_ang": 1.973, "bond_order": 0.58, "charge": -0.66, "hydrogen_bonds_accepted": 0, "angle_from_the_leaving_atom": 166}, {"atoms": "Sc6–F10", "group": "F", "length_ang": 1.959, "bond_order": 0.61, "charge": -0.65, "hydrogen_bonds_accepted": 0, "angle_from_the_leaving_atom": 92}, {"atoms": "Sc6–O13", "group": "OH₂", "length_ang": 2.271, "bond_order": 0.27, "charge": -0.75, "hydrogen_bonds_accepted": 0, "angle_from_the_leaving_atom": 88}]}, {"point": "saddle 2", "what": "Between the two ends of its descents, Sc6–O5 breaks.", "unstable_mode_per_cm": "70i", "that_mode_mostly_changes": ["O5–Sc6"], "free_energy_at_25_C_kJ_per_mol": {"ωB97M-V": -48.4, "PBE0-D3(BJ)": -27.5, "r²SCAN-D4": -50.3, "LC-ωPBE-D3(BJ)": -33.9, "ωB97M-V in C-PCM": -86.2}, "energy_without_thermal_terms_by_ωB97M-V_kJ_per_mol": -136.6, "centre": "Sc6", "centre's_charge": 1.44, "centre's_neighbours": [{"atoms": "Sc6–O5", "group": "OH(Sc), which leaves", "length_ang": 3.091, "bond_order": 0.07, "charge": -0.86, "hydrogen_bonds_accepted": 1}, {"atoms": "Sc6–O4", "group": "OH", "length_ang": 2.08, "bond_order": 0.5, "charge": -0.92, "hydrogen_bonds_accepted": 1, "angle_from_the_leaving_atom": 86}, {"atoms": "Sc6–O8", "group": "OH₂", "length_ang": 2.235, "bond_order": 0.29, "charge": -0.77, "hydrogen_bonds_accepted": 0, "angle_from_the_leaving_atom": 54}, {"atoms": "Sc6–F9", "group": "F", "length_ang": 1.936, "bond_order": 0.65, "charge": -0.62, "hydrogen_bonds_accepted": 0, "angle_from_the_leaving_atom": 167}, {"atoms": "Sc6–F10", "group": "F", "length_ang": 1.978, "bond_order": 0.56, "charge": -0.67, "hydrogen_bonds_accepted": 0, "angle_from_the_leaving_atom": 78}, {"atoms": "Sc6–O13", "group": "OH", "length_ang": 2.03, "bond_order": 0.58, "charge": -0.91, "hydrogen_bonds_accepted": 1, "angle_from_the_leaving_atom": 84}], "other_imaginary_modes_counted_as_real_per_cm": ["19i"]}, {"point": "the products' complex", "molecules": "ScH₇O₄F₂ + ScH₆O₅⁻", "free_energy_at_25_C_kJ_per_mol": {"ωB97M-V": -64.2, "PBE0-D3(BJ)": -44.4, "r²SCAN-D4": -65.7, "LC-ωPBE-D3(BJ)": -49.5, "ωB97M-V in C-PCM": -101.7}, "energy_without_thermal_terms_by_ωB97M-V_kJ_per_mol": -149.7, "centre": "Sc6", "centre's_charge": 1.36, "centre's_neighbours": [{"atoms": "Sc6–O5", "group": "OH(Sc), which leaves", "length_ang": 4.233, "bond_order": 0, "charge": -0.88, "hydrogen_bonds_accepted": 1}, {"atoms": "Sc6–O7", "group": "OH", "length_ang": 2.007, "bond_order": 0.69, "charge": -0.96, "hydrogen_bonds_accepted": 0}, {"atoms": "Sc6–O8", "group": "OH₂", "length_ang": 2.243, "bond_order": 0.3, "charge": -0.75, "hydrogen_bonds_accepted": 0}, {"atoms": "Sc6–F9", "group": "F", "length_ang": 1.965, "bond_order": 0.59, "charge": -0.65, "hydrogen_bonds_accepted": 0}, {"atoms": "Sc6–F10", "group": "F", "length_ang": 1.97, "bond_order": 0.58, "charge": -0.66, "hydrogen_bonds_accepted": 0}, {"atoms": "Sc6–O12", "group": "OH₂", "length_ang": 2.224, "bond_order": 0.31, "charge": -0.76, "hydrogen_bonds_accepted": 0}, {"atoms": "Sc6–O13", "group": "OH₂", "length_ang": 2.237, "bond_order": 0.3, "charge": -0.75, "hydrogen_bonds_accepted": 0}]}], "barrier": {"at_25_C_kJ_per_mol": {"ωB97M-V": 41.4, "PBE0-D3(BJ)": 42.7, "r²SCAN-D4": 40.3, "LC-ωPBE-D3(BJ)": 41.1, "ωB97M-V in C-PCM": 44.9}, "range_over_the_methods_kJ_per_mol": 4.6, "that_range_as_percent_of_ωB97M-V's_barrier": 11, "by_ωB97M-V_it_runs": "from intermediate 1 to saddle 2", "its_parts_by_ωB97M-V_kJ_per_mol": {"energy_in_a_vacuum": 79.4, "the_continuum": -29.5, "zero_point_energy": -6.6, "thermal_enthalpy": 1.0, "minus_T_times_entropy": -2.9}, "the_same_rise_by_the_structures'_B3LYP-D4_kJ_per_mol": 44.9}, "rates": [{"celsius": 25, "barrier_by_ωB97M-V_kJ_per_mol": 41.4, "log10_of_the_rate_per_second_with_1_mol_per_L_of_etchant": {"ωB97M-V": 5.5, "PBE0-D3(BJ)": 5.3, "r²SCAN-D4": 5.7, "LC-ωPBE-D3(BJ)": 5.6, "ωB97M-V in C-PCM": 4.9}}, {"celsius": 80, "barrier_by_ωB97M-V_kJ_per_mol": 41.1, "log10_of_the_rate_per_second_with_1_mol_per_L_of_etchant": {"ωB97M-V": 6.8, "PBE0-D3(BJ)": 6.6, "r²SCAN-D4": 7.0, "LC-ωPBE-D3(BJ)": 6.8, "ωB97M-V in C-PCM": 6.3}}], "another_path": {"mechanism": "binding first: the metal takes a new group, beside its waters or in place of one, and the bond breaks afterwards", "points": ["the reactants' complex", "saddle 1", "intermediate 1", {"point": "saddle 3", "what": "Between the two ends of its descents, H22 moves from O12 to O5 and H25 moves from O13 to O12.", "unstable_mode_per_cm": "1228i", "that_mode_mostly_changes": ["O13–H25", "O12–H25", "O12–H22", "O5–H22"], "free_energy_at_25_C_kJ_per_mol": {"ωB97M-V": -46.2, "PBE0-D3(BJ)": -38.2, "r²SCAN-D4": -63.6, "LC-ωPBE-D3(BJ)": -39.0, "ωB97M-V in C-PCM": -82.4}, "energy_without_thermal_terms_by_ωB97M-V_kJ_per_mol": -126.4, "centre": "Sc6", "centre's_charge": 1.43, "centre's_neighbours": [{"atoms": "Sc6–O5", "group": "OH₂(Sc), which leaves", "length_ang": 2.277, "bond_order": 0.26, "charge": -0.77, "hydrogen_bonds_accepted": 0}, {"atoms": "Sc6–O7", "group": "OH₂", "length_ang": 2.215, "bond_order": 0.31, "charge": -0.77, "hydrogen_bonds_accepted": 0, "angle_from_the_leaving_atom": 82}, {"atoms": "Sc6–O8", "group": "OH₂", "length_ang": 2.186, "bond_order": 0.35, "charge": -0.75, "hydrogen_bonds_accepted": 0, "angle_from_the_leaving_atom": 84}, {"atoms": "Sc6–F9", "group": "F", "length_ang": 1.947, "bond_order": 0.61, "charge": -0.64, "hydrogen_bonds_accepted": 0, "angle_from_the_leaving_atom": 87}, {"atoms": "Sc6–F10", "group": "F", "length_ang": 1.94, "bond_order": 0.65, "charge": -0.62, "hydrogen_bonds_accepted": 0, "angle_from_the_leaving_atom": 173}, {"atoms": "Sc6–O13", "group": "OH", "length_ang": 2.126, "bond_order": 0.44, "charge": -0.84, "hydrogen_bonds_accepted": 1, "angle_from_the_leaving_atom": 86}], "other_changing_bonds": [{"atoms": "O5–H22", "length_ang": 1.187, "bond_order": 0.43}, {"atoms": "O12–H22", "length_ang": 1.241, "bond_order": 0.4}, {"atoms": "O12–H25", "length_ang": 1.191, "bond_order": 0.44}, {"atoms": "O13–H25", "length_ang": 1.234, "bond_order": 0.4}]}, {"point": "intermediate 2", "what": "an intermediate with the bond whole, and a new group other than water on the metal", "molecules": "Sc₂H₁₁O₈F₂⁻ + H₂O", "free_energy_at_25_C_kJ_per_mol": {"ωB97M-V": -54.8, "PBE0-D3(BJ)": -39.4, "r²SCAN-D4": -60.3, "LC-ωPBE-D3(BJ)": -41.9, "ωB97M-V in C-PCM": -88.9}, "energy_without_thermal_terms_by_ωB97M-V_kJ_per_mol": -147.8, "centre": "Sc6", "centre's_charge": 1.41, "centre's_neighbours": [{"atoms": "Sc6–O5", "group": "OH₂(Sc), which leaves", "length_ang": 2.378, "bond_order": 0.2, "charge": -0.7, "hydrogen_bonds_accepted": 0}, {"atoms": "Sc6–O7", "group": "OH₂", "length_ang": 2.212, "bond_order": 0.31, "charge": -0.77, "hydrogen_bonds_accepted": 0, "angle_from_the_leaving_atom": 81}, {"atoms": "Sc6–O8", "group": "OH₂", "length_ang": 2.221, "bond_order": 0.32, "charge": -0.75, "hydrogen_bonds_accepted": 0, "angle_from_the_leaving_atom": 82}, {"atoms": "Sc6–F9", "group": "F", "length_ang": 1.951, "bond_order": 0.61, "charge": -0.64, "hydrogen_bonds_accepted": 0, "angle_from_the_leaving_atom": 84}, {"atoms": "Sc6–F10", "group": "F", "length_ang": 1.94, "bond_order": 0.64, "charge": -0.63, "hydrogen_bonds_accepted": 0, "angle_from_the_leaving_atom": 171}, {"atoms": "Sc6–O13", "group": "OH", "length_ang": 2.04, "bond_order": 0.59, "charge": -0.92, "hydrogen_bonds_accepted": 1, "angle_from_the_leaving_atom": 88}]}, {"point": "saddle 4", "what": "Between the two ends of its descents, Sc6–O5 breaks and H20 moves from O8 to O1.", "unstable_mode_per_cm": "695i", "that_mode_mostly_changes": ["O8–H20", "O1–H20"], "free_energy_at_25_C_kJ_per_mol": {"ωB97M-V": -54.8, "PBE0-D3(BJ)": -30.5, "r²SCAN-D4": -56.1, "LC-ωPBE-D3(BJ)": -39.5, "ωB97M-V in C-PCM": -83.9}, "energy_without_thermal_terms_by_ωB97M-V_kJ_per_mol": -131.8, "note": "By ωB97M-V, with the thermal terms, it lies under a neighbouring minimum, and so is no barrier from that side.", "centre": "Sc6", "centre's_charge": 1.38, "centre's_neighbours": [{"atoms": "Sc6–O5", "group": "OH₂(Sc), which leaves", "length_ang": 2.407, "bond_order": 0.18, "charge": -0.67, "hydrogen_bonds_accepted": 0}, {"atoms": "Sc6–O7", "group": "OH₂", "length_ang": 2.235, "bond_order": 0.29, "charge": -0.77, "hydrogen_bonds_accepted": 0, "angle_from_the_leaving_atom": 85}, {"atoms": "Sc6–O8", "group": "OH", "length_ang": 2.156, "bond_order": 0.38, "charge": -0.84, "hydrogen_bonds_accepted": 1, "angle_from_the_leaving_atom": 79}, {"atoms": "Sc6–F9", "group": "F", "length_ang": 1.954, "bond_order": 0.62, "charge": -0.64, "hydrogen_bonds_accepted": 0, "angle_from_the_leaving_atom": 174}, {"atoms": "Sc6–F10", "group": "F", "length_ang": 1.961, "bond_order": 0.6, "charge": -0.65, "hydrogen_bonds_accepted": 0, "angle_from_the_leaving_atom": 86}, {"atoms": "Sc6–O13", "group": "OH", "length_ang": 2.021, "bond_order": 0.66, "charge": -0.97, "hydrogen_bonds_accepted": 0, "angle_from_the_leaving_atom": 82}], "other_changing_bonds": [{"atoms": "O1–H20", "length_ang": 1.204, "bond_order": 0.42}, {"atoms": "O8–H20", "length_ang": 1.211, "bond_order": 0.42}]}, "the products' complex"], "barrier_at_25_C_kJ_per_mol": {"ωB97M-V": 43.6, "PBE0-D3(BJ)": 39.8, "r²SCAN-D4": 34.4, "LC-ωPBE-D3(BJ)": 35.9, "ωB97M-V in C-PCM": 48.7}}, "net_reaction": {"about": "That bond's reaction with the neutral reagent, between separate molecules in the continuum with no explicit water, each at 1 mol/L but for water, which is pure. The form of [OH][Sc]([OH])(<-[OH2])[O][Sc]([OH])(<-[OH2])[F] that is used has OH(Sc) and OH(Sc)(Sc) in place of the named form's O(Sc)(Sc) and OH₂(Sc), since none was found that is clearly lower by ωB97M-V. Against eight measured equilibria, ωB97M-V's net reactions are 28 kJ/mol (109%) too favourable for the four in which HF replaces a borate's OH, and 6 (47%) off on average for the rest. Against the NBS tables (Wagman et al., J. Phys. Chem. Ref. Data 11, Suppl. 2, 1982), ωB97M-V in SMD hydrates a lone HF 14 kJ/mol (43%) too weakly, and a water 4 kJ/mol (16%) too strongly, which by itself makes the side with HF too high.", "smiles": "F + [OH][Sc]([OH])(<-[OH2])[O][Sc]([OH])(<-[OH2])[F] >> [OH][Sc](<-[OH2])([F])[F] + [OH][Sc]([OH])([OH])<-[OH2]", "free_energy_at_25_C_kJ_per_mol": {"ωB97M-V": -32.3, "PBE0-D3(BJ)": -25.4, "r²SCAN-D4": -30.0, "LC-ωPBE-D3(BJ)": -31.4, "CCSD(T)": -27.7, "ωB97M-V in C-PCM": -21.5}, "energy_without_thermal_terms_by_ωB97M-V_kJ_per_mol": -14.3}, "other_saddles_or_held_points": {"about": "These are the structures' own B3LYP-D4 energies, with no thermal terms, above the reactants' complex. None is on the paths above.", "list": [{"between": ["intermediate 1", "an intermediate with the bond whole, and a new group other than water on the metal"], "is_a_saddle": true, "energy_kJ_per_mol": 31.3, "changing_bonds_ang": ["O–H 1.20", "O–H 1.23"]}, {"between": ["the reactants' complex", "an intermediate with the bond whole, and a new group other than water on the metal"], "is_a_saddle": true, "energy_kJ_per_mol": 61.8, "changing_bonds_ang": ["Sc–F 2.84"]}, {"between": ["the reactants' complex", "the products' complex"], "is_a_saddle": true, "energy_kJ_per_mol": 72.6, "changing_bonds_ang": ["O–Sc 2.40", "Sc–F 2.67"]}]}, "starts_in_the_search": 10549, "series": ["M(OH)F(H₂O)–OM(OH)₂(H₂O), in which what changes is the element M", "Sc(OH)F(H₂O)–OSc(OH)₂(H₂O) with each etchant"], "structures_ang": {"the separate cluster": ["O 1.640 -1.200 -2.056", "Sc 1.354 0.301 -0.871", "O 2.395 1.868 -1.293", "O 1.647 -0.334 1.131", "O -0.656 0.709 -0.773", "Sc -1.919 0.126 0.752", "O -3.377 -0.952 0.058", "O -0.684 -0.930 1.917", "F -2.550 1.676 1.696", "H 2.375 -1.368 -2.662", "H 3.114 1.994 -1.928", "H 2.114 0.226 1.771", "H 0.742 -0.618 1.553", "H -4.328 -0.797 0.132", "H -1.057 1.171 -1.527", "H -0.810 -1.872 2.100"], "the reactants' complex": ["O -1.501 -1.965 -0.038", "Sc -1.552 -0.211 0.975", "O 0.047 -1.076 2.310", "O -2.681 0.757 -0.446", "O -0.023 1.103 0.476", "Sc 1.095 0.948 -1.354", "O 1.503 2.891 -1.400", "O 0.874 -1.330 -1.098", "F 1.932 0.574 -3.083", "F 2.260 -1.570 1.142", "O -2.776 -0.067 2.527", "O 2.888 0.506 -0.132", "O -0.894 0.947 -2.263", "H -2.180 -2.108 -0.712", "H -2.576 -0.430 3.401", "H 1.428 -1.598 -0.321", "H -3.524 0.377 -0.730", "H 1.241 3.469 -0.670", "H 0.534 1.402 1.210", "H -0.044 -1.625 -0.827", "H 0.936 -1.292 1.882", "H 3.214 1.232 0.422", "H 2.740 -0.292 0.475", "H -0.188 -1.843 2.854", "H -1.686 0.866 -1.605", "H -1.066 0.336 -2.995"], "saddle 1": ["O -1.313 -2.143 -0.582", "Sc -1.669 -0.308 0.621", "O 0.346 -1.034 1.612", "O -3.334 0.382 -0.205", "O -0.441 0.518 -0.939", "Sc 1.612 0.234 -1.278", "O 1.734 0.270 -3.242", "O 1.713 2.505 -0.988", "F 3.529 0.172 -0.851", "F 1.500 1.307 1.232", "O -2.579 -1.189 2.168", "O -1.023 1.564 1.645", "O 1.243 -1.752 -0.816", "H -1.515 -2.989 -0.153", "H -2.091 -1.650 2.864", "H 1.701 2.392 -0.001", "H -4.198 0.257 0.211", "H 0.938 0.217 -3.788", "H -0.752 1.398 -1.195", "H 2.557 2.927 -1.208", "H 0.897 -0.215 1.677", "H -0.024 1.608 1.543", "H -1.209 1.642 2.594", "H 0.797 -1.526 0.879", "H -0.316 -2.150 -0.779", "H 1.897 -2.435 -1.018"], "intermediate 1": ["O -0.794 -0.713 3.630", "Sc -0.139 -0.352 1.777", "O 1.074 1.223 2.205", "O 1.261 -1.595 0.996", "O -0.998 0.758 0.242", "Sc -1.084 0.237 -1.843", "O 0.389 1.956 -1.953", "O -2.143 -1.469 -1.417", "F -0.720 -0.069 -3.758", "F -2.614 1.417 -2.163", "O -1.676 -1.839 1.081", "O 2.213 2.059 -0.012", "O 0.769 -1.032 -1.508", "H -0.429 -0.235 4.387", "H 1.631 1.247 2.995", "H -3.095 -1.458 -1.594", "H 2.191 -1.410 1.194", "H 0.860 2.080 -2.791", "H -0.907 1.713 0.375", "H -1.518 -2.777 1.261", "H -1.902 -1.760 0.083", "H 1.086 1.997 -1.233", "H 2.920 1.427 -0.210", "H 1.813 1.739 0.859", "H 0.801 -1.840 -2.040", "H 1.013 -1.303 -0.563"], "saddle 2": ["O 2.440 0.307 2.148", "Sc 0.917 -0.602 1.201", "O -0.217 1.337 1.378", "O -2.156 0.102 -1.323", "O 1.377 -0.158 -0.739", "Sc -0.813 1.313 -2.350", "O 1.554 -2.506 1.294", "O 0.089 -0.673 -2.839", "F -2.043 1.983 -3.686", "F 0.851 2.014 -3.158", "O -1.088 -1.321 0.491", "O -0.105 -0.929 3.241", "O -0.776 2.616 -0.793", "H 3.217 -0.213 2.395", "H -1.005 1.357 1.941", "H -0.510 -1.421 -2.697", "H -2.919 0.555 -0.938", "H -0.450 1.862 0.533", "H 0.705 -0.637 -2.012", "H -1.547 -0.759 -0.248", "H -1.122 -2.243 0.200", "H 2.206 0.301 -0.933", "H -0.768 -1.636 3.280", "H 1.871 -2.947 0.494", "H 0.486 -1.085 3.994", "H -0.193 3.384 -0.876"], "the products' complex": ["O 1.620 -0.834 -1.150", "Sc 0.588 0.796 -1.780", "O 2.641 1.853 -1.589", "O 0.651 1.443 -3.664", "O -1.194 -0.182 -1.877", "Sc -1.069 -1.343 2.192", "O -2.484 -0.456 3.307", "O 0.359 -2.152 0.665", "F 0.173 -1.663 3.681", "F -1.829 -3.158 2.111", "O -0.071 1.979 -0.266", "O -2.221 -0.681 0.409", "O 0.100 0.538 1.880", "H 2.577 -0.807 -1.016", "H 0.340 2.840 -0.106", "H 0.118 -2.999 0.264", "H 1.440 1.840 -4.057", "H -3.356 -0.231 2.954", "H -1.341 -0.906 -2.502", "H 0.878 -1.632 -0.047", "H 2.685 2.775 -1.890", "H -1.816 -0.497 -0.519", "H -2.905 -0.010 0.548", "H 3.046 1.853 -0.707", "H 1.039 0.508 2.111", "H 0.030 1.122 1.047"], "saddle 3": ["O -2.696 -0.986 2.767", "Sc -1.561 -0.831 1.124", "O -1.280 1.199 1.166", "O 0.004 -1.991 1.758", "O -0.223 -0.603 -0.738", "Sc 1.918 0.166 -0.847", "O 1.097 1.740 0.478", "O 2.191 -1.010 0.976", "F 2.311 -1.359 -1.993", "F 3.707 0.903 -0.708", "O -2.941 -1.632 -0.088", "O -1.135 0.964 -2.334", "O 1.228 1.423 -2.416", "H -2.412 -0.717 3.651", "H -1.617 1.698 1.922", "H 1.320 -1.435 1.358", "H -0.005 -2.376 2.645", "H 1.130 2.639 0.119", "H -0.222 -1.469 -1.175", "H 2.639 -0.578 1.718", "H -2.786 -1.694 -1.040", "H -0.782 0.126 -1.489", "H -1.601 1.675 -1.869", "H 0.121 1.581 0.785", "H 0.001 1.293 -2.468", "H 1.595 1.273 -3.300"], "intermediate 2": ["O -2.624 -1.102 2.884", "Sc -1.573 -0.891 1.208", "O -1.177 1.108 1.302", "O -0.004 -2.132 1.625", "O -0.249 -0.614 -0.763", "Sc 1.976 0.218 -0.865", "O 1.049 1.825 0.339", "O 2.118 -0.822 1.093", "F 2.347 -1.469 -1.771", "F 3.787 0.877 -0.645", "O -3.012 -1.523 -0.025", "O -1.186 1.145 -2.477", "O 1.426 1.318 -2.492", "H -2.288 -0.902 3.768", "H -1.475 1.619 2.067", "H 1.291 -1.375 1.363", "H 0.008 -2.619 2.460", "H 0.924 2.659 -0.139", "H -0.239 -1.474 -1.215", "H 2.342 -0.274 1.860", "H -2.894 -1.537 -0.984", "H -0.749 0.004 -1.384", "H -1.557 1.921 -2.031", "H 0.131 1.585 0.756", "H -0.201 1.339 -2.587", "H 1.830 1.117 -3.349"], "saddle 4": ["O 1.672 0.781 -0.653", "Sc -0.310 1.615 -0.616", "O -0.309 1.647 1.435", "O 0.305 3.447 -1.097", "O -0.847 -0.748 -0.381", "Sc 0.273 -2.298 1.082", "O 0.712 -0.504 2.340", "O 1.941 -1.543 -0.056", "F 1.343 -3.419 2.271", "F -0.151 -3.668 -0.258", "O -0.216 0.764 -2.767", "O -2.277 1.857 -0.935", "O -1.540 -2.346 1.973", "H 2.350 1.292 -0.190", "H -1.128 1.879 1.893", "H 2.194 -2.045 -0.843", "H -0.290 4.209 -1.098", "H 1.656 -0.315 2.452", "H -1.781 -0.821 -0.120", "H 1.836 -0.378 -0.371", "H -0.857 1.105 -3.410", "H -0.814 -1.082 -1.295", "H -2.947 1.165 -0.862", "H 0.290 0.378 2.007", "H 0.646 0.788 -3.213", "H -1.749 -1.759 2.712"]}, "run_times": ["search by a learned potential (OrbMol-v2) plus a model of solvation (26 atoms): 819 s on 32 vCPUs (AMD EPYC).", "convergence of saddles, with the descents to their ends, by B3LYP-D4 in C-PCM water, in PySCF, 11 runs (26 atoms): 571 to 965 s each on 16 vCPUs (AMD EPYC, Intel Xeon).", "relaxation of the lowest candidates by B3LYP-D4 in C-PCM water, in PySCF, 5 runs (26 atoms): 87 to 790 s each on 16 vCPUs (AMD EPYC).", "search by a learned potential (OrbMol-v2) plus a model of solvation, 7 runs (10 to 26 atoms): 80 to 2,017 s each on 16 vCPUs (AMD EPYC, Intel Xeon).", "vibrations by B3LYP-D4 in C-PCM water, in PySCF, 9 runs (26 atoms): 551 to 1,143 s each on 32 vCPUs (AMD EPYC, Intel Xeon).", "def2-TZVPD single points in PySCF, in four functionals in SMD water, and in ωB97M-V also in C-PCM and a vacuum, 13 runs (26 atoms): 733 to 1,074 s each on 8 vCPUs (AMD EPYC, Intel Xeon).", "relaxation of the lowest candidates by B3LYP-D4 in C-PCM water, in PySCF, 2 runs (16 atoms): 301 to 351 s each on 8 vCPUs (AMD EPYC).", "vibrations by B3LYP-D4 in C-PCM water, in PySCF, 2 runs (16 atoms): 289 to 435 s each on 16 vCPUs (AMD EPYC, Intel Xeon).", "def2-TZVPD single points in PySCF, in four functionals in SMD water, and in ωB97M-V also in C-PCM and a vacuum, 6 runs (2 to 16 atoms): 11 to 655 s each on 4 vCPUs (AMD EPYC, Intel Xeon).", "relaxation of the lowest candidates by B3LYP-D4 in C-PCM water, in PySCF, 4 runs (2 to 10 atoms): 12 to 150 s each on 4 vCPUs (AMD EPYC, Intel Xeon).", "vibrations by B3LYP-D4 in C-PCM water, in PySCF, 4 runs (2 to 10 atoms): 7 to 135 s each on 4 vCPUs (AMD EPYC, Intel Xeon).", "search by a learned potential (OrbMol-v2) plus a model of solvation, 3 runs (2 to 10 atoms): 11 to 258 s each on 4 vCPUs (AMD EPYC)."]}